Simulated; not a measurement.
{"formula": "AlAsS3", "space_group": "C2/m", "property": "Seebeck coefficient against doping and temperature", "of": {"carriers": "electrons"}, "method": {"name": "Boltzmann equation at a constant relaxation time, on HSE06's bands with spin–orbit coupling, as our own script fitted them to its levels and r²SCAN's", "program": "The DFT code and BoltzTraP2 26.3.1", "known_error": "In our only tests with gaps over 1 eV in r²SCAN, on three oxides and TiCoSb, whose gaps reach 2.2 eV, it fell short of all 14 measured coefficients, typically by a third. Our checks add no k-points between the lines that a note describes, so a value can occasionally be off by several times what they show, above all where many bands cross near an edge, as in a supercell."}, "notes": ["Each mass is that of one parabolic band with as many electrons and the same conductivity or Seebeck coefficient.", "While one sign of carrier conducts, the coefficient depends on how the relaxation time changes with energy, and not on its length. The second set of values has scattering in proportion to the density of states, which in doped crystals missed measurements by more, nearly always falling short, and sometimes had the wrong sign.", "The highest power factor is sought among the dopings of 10¹⁷ to 10²¹ per cm³ that give the coefficient the carriers' own sign, and leave the Fermi level within 0.5 eV of the gap.", "Doping only moves the Fermi level in the static crystal's bands, which is crude at 10²¹ per cm³. Phonon drag and polarons are left out, and whether the crystal can be so doped or so heated isn't calculated.", "The remaining notes are on the crystal's structure and ground state.", "The gap in r²SCAN+rVV10 is typically 20 to 30% too narrow, by our tests."], "caution": "Some of these results are doubtful; see the notes after them.", "structure": {"cell": {"a": 13.34, "b": 3.404, "c": 11.91, "beta": 126.68}, "sites": [["Al", "4i", 0.2398, 0, 0.3827], ["As", "4i", 0.2907, 0, 0.8881], ["S", "4i", 0.1245, 0, 0.4722], ["S", "4i", 0.3471, 0, 0.2534], ["S", "4i", 0.397, 0, 0.7976]], "relaxed_in": "r²SCAN+rVV10", "starting_structure": "a calculated one from the Alexandria database"}, "values": {"net_doping_per_cm3": [1e+18, 1e+19, 1e+20, 1e+21], "seebeck_coefficient_microvolt_per_K": {"300 K": [-546, -350, -170, -37], "600 K": [-633, -435, -240, -73], "900 K": [-678, -479, -283, -103]}, "seebeck_coefficient_with_scattering_by_density_of_states_microvolt_per_K": {"300 K": [-487, -293, -129, -19], "600 K": [-592, -395, -207, -44], "900 K": [-640, -442, -247, -66]}, "seebeck_coefficient_by_axis_microvolt_per_K": {"best conducting": {"300 K": [-550, -354, -173, -38], "600 K": [-636, -438, -243, -73], "900 K": [-679, -481, -284, -102]}, "second": {"300 K": [-523, -327, -148, -24], "600 K": [-613, -415, -223, -73], "900 K": [-670, -472, -278, -124]}, "third": {"300 K": [-496, -299, -111, null], "600 K": [-563, -365, -170, null], "900 K": [null, null, null, null]}}, "conductivity_over_relaxation_time_1e18_per_ohm_m_s": {"300 K": [0.067, 0.66, 6.5, 60], "600 K": [0.064, 0.64, 6.4, 58], "900 K": [0.061, 0.61, 6.1, 56]}, "conductivity_over_relaxation_time_by_axis_1e18_per_ohm_m_s": {"best conducting": {"300 K": [0.18, 1.8, 18, 170], "600 K": [0.18, 1.8, 18, 170], "900 K": [0.17, 1.7, 17, 160]}, "second": {"300 K": [0.01, 0.1, 0.91, 6.6], "600 K": [0.0082, 0.081, 0.77, 6.1], "900 K": [0.0073, 0.073, 0.71, 6.3]}, "third": {"300 K": [0.0079, 0.077, 0.59, null], "600 K": [0.0046, 0.045, 0.39, null], "900 K": [null, null, null, null]}}, "undoped_seebeck_coefficient_microvolt_per_K": {"900 K": -672}, "undoped_seebeck_coefficient_with_scattering_by_density_of_states_microvolt_per_K": {"900 K": -978}, "undoped_seebeck_coefficient_by_axis_microvolt_per_K": {"best conducting": {"900 K": -770}, "second": {"900 K": 312}, "third": {"900 K": -79}}, "undoped_conductivity_over_relaxation_time_1e18_per_ohm_m_s": {"900 K": 0.0001}, "undoped_conductivity_over_relaxation_time_by_axis_1e18_per_ohm_m_s": {"best conducting": {"900 K": 0.00028}, "second": {"900 K": 2.2e-05}, "third": {"900 K": 9.5e-06}}, "undoped_carriers_of_each_sign_per_cm3": {"900 K": 1300000000000000.0}, "fermi_level_above_the_conduction_band_bottom_eV": {"300 K": [-0.1, -0.03, 0.04, 0.24], "600 K": [-0.25, -0.13, 0.0, 0.24], "900 K": [-0.42, -0.24, -0.06, 0.22]}, "conductivity_mass_in_electron_masses": {"300 K": [0.42, 0.42, 0.43, 0.47], "600 K": [0.44, 0.44, 0.44, 0.49], "900 K": [0.46, 0.46, 0.46, 0.51]}, "seebeck_mass_in_electron_masses": {"300 K": [1.5, 1.5, 1.6, 1.2], "600 K": [1.5, 1.5, 1.5, 1.3], "900 K": [1.4, 1.4, 1.4, 1.2]}, "highest_power_factor_over_relaxation_time_1e10_W_per_m_K2_s": {"300 K": 20, "600 K": 44, "900 K": 68}, "doping_at_that_power_factor_per_cm3": {"300 K": 2e+20, "600 K": 3e+20, "900 K": 4e+20}, "seebeck_coefficient_at_that_power_factor_microvolt_per_K": {"300 K": -138, "600 K": -157, "900 K": -160}, "gap_of_these_bands_eV": 1.98}, "ground_state": {"method": "r²SCAN+rVV10", "program": "dft", "energy_above_hull_meV_per_atom": 50, "magnetic_order": "none"}, "notes_on_the_results": {"notes": ["The bands are r²SCAN's, corrected by a fit to HSE06's own levels at 44 k-points. Near the edges the fit misses a point that is left out of it by about 4 meV, on average.", "The bands have a gap of 1.98 eV, against a gap of 1.42 eV in r²SCAN with spin–orbit coupling.", "Within 0.3 eV of their bottom, the conduction bands have minima at a point near k = (0.22, 0, 0.03) (2 valleys) and at the zone-boundary point k = (0, 0, 0.5) (one valley, 0.13 eV higher). Here k is in the reciprocal axes of the conventional cell. Valleys with a barrier of under 15 meV between them count as one. Where two bands cross, the interpolation can make the crossing look like a valley.", "The sums count the calculated bands' states within 1.2 eV of the band edges, with BoltzTraP2's limit on the Fermi function's argument (fd._FD_XMAX) set to 60. For the second set, our script finds the mean squared velocity at each energy in bins of 0.005 meV, on up to eight randomly shifted k-meshes.", "BoltzTraP2 interpolated the bands from 1,479 k-points that symmetry leaves distinct, and misses further points near the edges by about 1 meV. The crystal's lattice planes lie up to 9.6 Å apart, so each k-point near a band edge was put on a line of 12 across the zone, at right angles to those planes. As a check, the sums were repeated with lines of half as many, and with a Fourier series that is smoother from one line to the next, each time with other random shifts. That changes the given tables of Seebeck coefficients and conductivities by 3% or less, with a coefficient's size taken as at least 86 μV/K and at most 500. The values along an axis are null wherever it conducts under 2% as well as the best, since the fit's errors of a few meV can exceed the bands' own dispersion along it.", "The undoped values hang on the gap, and the coefficient above all on the assumption that electrons and holes have the same relaxation time. At 900 K they hold only for a perfect crystal, since a real one's defects can outnumber so few carriers. At 300 and 600 K so few carriers cross the gap that they aren't given.", "The values without an axis are for grains of all orientations side by side. In so low a symmetry the axes are the conductivity's principal ones, which are found anew at each doping and temperature. It can conduct under 5% as well along the second and along the third as it does at best, so the coefficient there is of little use.", "The remaining notes are on the crystal's structure and ground state.", "The crystal's relaxation moved far from the starting structure."]}, "run_times": {"this_property": ["r²SCAN single point, 2 runs (10 atoms): 9 s (48 k-points) and 18 s (225 k-points) on 4 vCPUs (AMD EPYC).", "r²SCAN single point with band energies, 4 runs (10 atoms, 48 k-points): from 9 s (bands at 15 k-points) to 18 s (bands at 90 k-points) on 4 vCPUs (AMD EPYC), summing to 48 s.", "r²SCAN+SOC single point with band energies, 10 runs (10 atoms, 48 k-points): from 6 s (bands at 6 k-points) to 32 s (bands at 127 k-points) on 16 vCPUs, summing to 2.6 min.", "Gaussian-process model of a hybrid's correction to the bands, 3 runs: 4 s each on 4 vCPUs (AMD EPYC), summing to 12 s.", "HSE06+SOC single point with band energies, 2 runs (10 atoms, 36 k-points, light settings): 43 s (bands at 13 k-points) and 2.0 min (bands at 18 k-points) on 16 vCPUs.", "r²SCAN+SOC single point with band energies, 5 runs (10 atoms, 48 k-points): from 49 s to 82 s (both of those: bands at 169 k-points) on 16 vCPUs (Intel Xeon), summing to 4.9 min.", "BoltzTraP2, band interpolation and Boltzmann transport (10 atoms, 9 bands, 1,479 irreducible k-points): 1.8 min on 16 vCPUs (AMD EPYC).", "BoltzTraP2, band interpolation and Boltzmann transport, 2 runs (10 atoms, 9 bands): 62 s (1,479 irreducible k-points) and 63 s (1,158 irreducible k-points) on 4 vCPUs (AMD EPYC).", "BoltzTraP2, band interpolation and search for valleys (10 atoms, 9 bands, 642 irreducible k-points): 31 s on 4 vCPUs (AMD EPYC).", "Together these used 3.5 vCPU-hours."]}}